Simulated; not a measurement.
{"material": "amorphous SiO₂/largely crystalline HfO₂ with an oxide layer of 50% Al and 50% Ca, at 3.6×10¹⁴ cations/cm²", "family": "thinner and thicker dipole layers between amorphous silica and largely crystalline hafnia", "design": {"dopant": "Al", "codopant": "Ca", "share": 50, "cations": 4}, "added_cations_1e14_per_cm2": {"Al": 1.81, "Ca": 1.81}, "method": "Learned potentials made this structure. NEP89 quenched the two films, and PET-MAD relaxed them, and then, with every mass set to 25 u, melted the middle of the stack at 5000 K, held it at 3200 K for 4.5 ps, cooled it to 1400 K in 9 ps and then to 100 K, and relaxed it. r²SCAN at 500 eV (PAW, Γ point, dipole correction) then relaxed it for up to 12 steps, towards 0.12 eV/Å. Atoms tagged 0 stayed where the potentials put them, and those tagged 2 moved as one body. The undoped stacks' and crystalline oxides' values were calculated beforehand in the DFT code, with the same PAW files. A threshold shift is the vacuum step of a blank, which is the same stack with a layer of HfO₂, less this stack's. The blank's layer has as many cations as this one. What HSE06 adds to the blank is taken from a blank with eight. No cell was tested for whether bonds still join the silica to the hafnia.", "check_against_measurements": "At this dose the method failed its check. With La, Al and Y, mean shifts from the blank were 0.165 V off, where predicting no shift gives 0.166, though the three came out in the measured order. From the stack with no layer, which wasn't the check's zero, they were 0.05 V off. The measured values were interpolated or scaled from other doses, and the other elements and quantities are unchecked at this one. Measured with Al alone, in other stacks: +40 mV for each 10¹⁴/cm² (Suarez-Segovia et al., IEEE Electron Device Letters), and +0.12 V for 0.56 nm of its oxide (Zheng et al., IEEE Transactions on Electron Devices, 2022). No measured shift was compared for Ca.", "limits": "There is no silicon channel, gate metal or fixed charge, and the layer was put at the interface by hand. The potentials have no explicit long-range electrostatics. PET-MAD's energies favour large dipoles more than r²SCAN's do, so it probably exaggerates differences between layers. The slab's free faces can set its gap. The melt's height is fixed by an assumed volume for each oxide, which the added thickness mostly repeats.", "note": "This is one small glass. Its step scatters from glass to glass by 0.6 to 1.2 V, depending on the layer, so only the mean of many is a prediction. A state's shares are as the DFT code divides it among the atoms, and another division would give other shares.", "zero_of_the_shifts": "The blank only adds HfO₂ to HfO₂, which should shift nothing, yet its vacuum step lies 0.21 ± 0.05 V from that of the stack with no layer, for an unknown cause. So the zero of these shifts is unsure by about that much, and those from the blank were mostly more negative than the measured ones.", "threshold_shift_of_all_cells_V": {"mean": -0.305, "standard_error": 0.076, "cells": 128, "mean_from_the_stack_with_no_layer": -0.091}, "r2SCAN": {"vacuum_step_hafnia_less_silica_eV": -1.605, "slab_gap_eV": 4.17, "highest_filled_state_shares": {"O": 0.95, "Si": 0.0, "Hf": 0.05, "Ca": 0.0, "Al": 0.0}, "lowest_empty_state_shares": {"O": 0.4, "Si": 0.0, "Hf": 0.58, "Ca": 0.0, "Al": 0.01}, "threshold_shift_V": 0.928, "largest_force_left_eV_per_angstrom": 0.113, "dopants": {"Al": {"effective_coordination_number": 3.91, "oxygen_bond_angstrom": 1.746, "share_of_its_oxygens_on_Si": 0.38, "share_of_its_oxygens_on_Hf": 0.75}, "Ca": {"effective_coordination_number": 5.14, "oxygen_bond_angstrom": 2.416, "share_of_its_oxygens_on_Si": 0.1, "share_of_its_oxygens_on_Hf": 0.9}}, "Si_O_Si_bridges": 45, "oxygens_on_one_Si": 6, "O_O_bonds": 0}, "structure_from_the_learned_potentials": {"cell_angstrom": [10.5, 10.5, 27.0], "elements": "O Si O Si O O O O O O Si O Si O O O O Si O Si O O O Si O O Si O O O O Si Si Si O O Si O Si O O O O O O O Si Si Si O Si O Si Si O Si O O O O Si O Si Si O O O O O O Si O O Hf O O O O O O O Hf O O Hf O O Hf Hf Hf Hf O O O O O Hf O O O O O Hf O Hf Hf Hf O Hf O Hf Hf O O O Hf O Hf Hf O O O O Hf O O O O O O Hf O O Hf O O Hf O O Hf Hf O O O O Ca Ca O O O Al Al O", "tags": "100011000101101101011011100110011111000111001110001001111000010000000100112112122211122211122211212112212121122112112112212212222112221121122211111111111", "positions_angstrom": [[1.291, 2.62, 10.407], [8.499, 0.38, 6.224], [6.005, 5.307, 7.817], [9.253, 5.872, 6.759], [5.931, 8.359, 14.244], [7.03, 3.787, 9.674], [2.183, 1.842, 8.005], [8.112, 10.235, 7.668], [0.698, 2.908, 6.085], [6.454, 8.812, 8.77], [9.8, 2.844, 6.932], [10.083, 5.999, 10.304], [0.954, 1.662, 9.142], [5.594, 0.103, 7.198], [3.168, 3.579, 11.926], [8.727, 0.197, 11.264], [1.512, 9.627, 7.674], [6.485, 7.883, 10.064], [10.091, 1.973, 8.268], [9.14, 7.102, 9.584], [4.401, 4.106, 9.602], [7.318, 10.379, 5.212], [6.558, 0.706, 9.793], [4.15, 4.603, 11.145], [6.12, 0.285, 12.655], [7.854, 5.862, 5.927], [1.434, 7.113, 5.91], [0.367, 9.1, 11.91], [2.764, 8.212, 9.654], [1.994, 0.681, 5.645], [9.397, 4.352, 7.298], [10.316, 8.224, 13.162], [10.036, 9.854, 10.734], [1.591, 3.15, 11.923], [8.377, 4.662, 11.992], [5.109, 7.071, 10.06], [5.011, 2.874, 6.01], [5.503, 6.865, 5.709], [4.252, 7.87, 5.717], [7.658, 6.78, 10.128], [9.967, 6.632, 12.845], [0.578, 0.275, 9.908], [9.069, 6.907, 8.023], [4.816, 9.271, 5.001], [9.527, 8.638, 9.801], [3.285, 5.993, 11.248], [7.091, 3.837, 11.301], [2.5, 8.381, 8.066], [2.096, 2.129, 6.401], [8.59, 2.023, 6.202], [3.72, 7.502, 10.783], [5.71, 4.23, 5.428], [5.738, 3.947, 8.693], [9.877, 5.406, 11.791], [6.305, 3.122, 14.378], [7.18, 0.716, 11.334], [0.537, 4.371, 12.136], [1.685, 7.072, 7.53], [0.053, 6.23, 5.792], [9.991, 10.393, 5.918], [1.025, 9.971, 6.144], [5.675, 4.508, 11.798], [6.66, 10.376, 8.38], [6.28, 5.552, 6.216], [3.852, 8.416, 7.184], [5.303, 1.534, 5.128], [3.381, 3.003, 5.975], [5.571, 2.79, 7.554], [1.128, 8.597, 5.315], [1.392, 2.237, 13.245], [5.718, 0.02, 5.575], [2.946, 6.941, 5.224], [1.432, 5.023, 18.33], [6.41, 0.032, 17.385], [6.366, 9.221, 20.179], [8.526, 2.655, 17.742], [0.557, 0.727, 15.847], [6.363, 3.974, 20.18], [9.869, 4.272, 15.75], [8.116, 3.648, 21.991], [8.115, 8.899, 21.992], [4.613, 5.088, 20.474], [2.698, 3.791, 16.124], [0.794, 10.214, 18.331], [2.425, 6.954, 17.931], [9.864, 9.222, 20.175], [1.122, 1.206, 21.939], [8.114, 10.337, 20.466], [1.945, 2.12, 15.167], [6.596, 3.574, 17.939], [4.696, 3.993, 15.273], [9.867, 1.247, 19.984], [4.616, 1.206, 21.938], [2.862, 3.975, 20.181], [7.327, 0.284, 15.465], [4.685, 10.288, 18.399], [4.616, 10.336, 20.466], [6.542, 8.537, 16.945], [1.112, 3.646, 21.999], [8.888, 8.877, 13.504], [6.678, 8.8, 11.362], [6.365, 6.498, 19.989], [2.864, 7.752, 21.57], [0.677, 2.6, 17.949], [2.864, 2.499, 21.566], [9.922, 4.197, 17.618], [9.865, 2.501, 21.567], [4.769, 5.704, 14.429], [0.772, 9.095, 16.229], [1.11, 8.899, 21.993], [1.114, 5.086, 20.473], [9.916, 0.967, 17.726], [4.567, 3.939, 18.42], [2.867, 1.252, 19.978], [8.173, 10.472, 18.371], [2.717, 3.122, 18.092], [4.61, 3.646, 21.994], [7.833, 8.815, 15.114], [5.645, 6.9, 15.81], [9.868, 3.971, 20.18], [8.107, 1.209, 21.936], [0.588, 7.32, 17.26], [1.121, 6.458, 21.942], [1.113, 10.338, 20.465], [7.292, 2.298, 11.758], [2.869, 6.502, 19.986], [2.863, 9.226, 20.184], [9.864, 6.498, 19.989], [8.116, 6.458, 21.944], [8.187, 5.133, 18.341], [5.755, 1.215, 14.558], [6.363, 1.248, 19.98], [4.616, 8.895, 21.992], [6.365, 7.75, 21.571], [9.307, 9.158, 16.476], [2.86, 1.419, 17.008], [9.865, 7.754, 21.568], [5.914, 2.054, 16.856], [4.047, 6.502, 17.022], [6.362, 2.5, 21.564], [8.116, 5.088, 20.471], [4.615, 6.455, 21.948], [4.776, 10.408, 15.774], [3.875, 2.132, 14.513], [2.68, 8.842, 16.986], [8.765, 7.523, 17.985], [8.07, 4.751, 14.593], [7.707, 6.796, 15.507], [3.993, 8.502, 12.011], [0.835, 8.362, 14.4], [5.539, 8.976, 12.654], [3.589, 10.334, 17.059], [6.195, 4.834, 16.438]]}, "structure_after_r2SCAN": {"cell_angstrom": [10.5, 10.5, 27.0], "elements": "O Si O Si O O O O O O Si O Si O O O O Si O Si O O O Si O O Si O O O O Si Si Si O O Si O Si O O O O O O O Si Si Si O Si O Si Si O Si O O O O Si O Si Si O O O O O O Si O O Hf O O O O O O O Hf O O Hf O O Hf Hf Hf Hf O O O O O Hf O O O O O Hf O Hf Hf Hf O Hf O Hf Hf O O O Hf O Hf Hf O O O O Hf O O O O O O Hf O O Hf O O Hf O O Hf Hf O O O O Ca Ca O O O Al Al O", "tags": "100011000101101101011011100110011111000111001110001001111000010000000100112112122211122211122211212112212121122112112112212212222112221121122211111111111", "positions_angstrom": [[1.268, 2.672, 10.359], [8.499, 0.38, 6.224], [6.005, 5.307, 7.817], [9.253, 5.872, 6.759], [5.855, 8.461, 14.179], [7.035, 3.795, 9.659], [2.183, 1.842, 8.005], [8.112, 10.235, 7.668], [0.698, 2.908, 6.085], [6.448, 8.821, 8.776], [9.8, 2.844, 6.932], [10.09, 6.067, 10.299], [0.954, 1.672, 9.128], [5.594, 0.103, 7.198], [3.161, 3.597, 11.888], [8.714, 0.246, 11.239], [1.512, 9.627, 7.674], [6.466, 7.882, 10.06], [10.091, 1.973, 8.268], [9.117, 7.135, 9.575], [4.395, 4.114, 9.587], [7.318, 10.379, 5.212], [6.55, 0.738, 9.77], [4.143, 4.631, 11.118], [6.079, 0.348, 12.571], [7.854, 5.862, 5.927], [1.434, 7.113, 5.91], [0.347, 9.116, 11.866], [2.736, 8.224, 9.648], [1.994, 0.681, 5.645], [9.397, 4.352, 7.298], [10.286, 8.262, 13.123], [10.012, 9.887, 10.706], [1.577, 3.192, 11.864], [8.379, 4.714, 11.96], [5.08, 7.085, 10.03], [5.011, 2.874, 6.01], [5.503, 6.865, 5.709], [4.252, 7.87, 5.717], [7.638, 6.777, 10.109], [9.948, 6.667, 12.843], [0.578, 0.293, 9.903], [9.069, 6.907, 8.023], [4.816, 9.271, 5.001], [9.462, 8.683, 9.781], [3.272, 6.012, 11.232], [7.094, 3.89, 11.278], [2.5, 8.381, 8.066], [2.096, 2.129, 6.401], [8.59, 2.023, 6.202], [3.698, 7.518, 10.763], [5.71, 4.23, 5.428], [5.738, 3.947, 8.693], [9.883, 5.455, 11.773], [6.204, 3.255, 14.281], [7.175, 0.786, 11.301], [0.561, 4.44, 12.093], [1.685, 7.072, 7.53], [0.053, 6.23, 5.792], [9.991, 10.393, 5.918], [1.025, 9.971, 6.144], [5.676, 4.569, 11.761], [6.66, 10.376, 8.38], [6.28, 5.552, 6.216], [3.852, 8.416, 7.184], [5.303, 1.534, 5.128], [3.381, 3.003, 5.975], [5.571, 2.79, 7.554], [1.128, 8.597, 5.315], [1.325, 2.265, 13.158], [5.718, 0.02, 5.575], [2.946, 6.941, 5.224], [1.32, 5.16, 18.209], [6.304, 0.16, 17.271], [6.247, 9.378, 20.054], [8.423, 2.789, 17.616], [0.459, 0.844, 15.732], [6.244, 4.131, 20.055], [9.788, 4.397, 15.651], [7.997, 3.805, 21.866], [7.997, 9.057, 21.867], [4.495, 5.246, 20.348], [2.592, 3.927, 16.018], [0.679, 10.363, 18.217], [2.318, 7.084, 17.813], [9.746, 9.379, 20.05], [1.003, 1.363, 21.813], [7.995, 10.494, 20.34], [1.853, 2.248, 15.086], [6.495, 3.709, 17.825], [4.593, 4.121, 15.178], [9.749, 1.405, 19.859], [4.497, 1.363, 21.813], [2.743, 4.132, 20.056], [7.234, 0.402, 15.359], [4.578, 10.425, 18.285], [4.497, 10.493, 20.341], [6.453, 8.668, 16.845], [0.994, 3.803, 21.874], [8.849, 8.91, 13.432], [6.666, 8.772, 11.37], [6.246, 6.656, 19.864], [2.745, 7.909, 21.445], [0.576, 2.735, 17.813], [2.745, 2.656, 21.44], [9.823, 4.335, 17.514], [9.746, 2.659, 21.441], [4.678, 5.83, 14.335], [0.67, 9.228, 16.149], [0.991, 9.056, 21.868], [0.996, 5.244, 20.348], [9.799, 1.105, 17.592], [4.456, 4.076, 18.296], [2.748, 1.409, 19.853], [8.061, 10.612, 18.257], [2.61, 3.248, 17.991], [4.492, 3.803, 21.869], [7.752, 8.938, 15.012], [5.563, 7.023, 15.718], [9.749, 4.128, 20.054], [7.989, 1.366, 21.811], [0.464, 7.47, 17.184], [1.002, 6.616, 21.817], [0.995, 10.495, 20.34], [7.298, 2.356, 11.749], [2.75, 6.659, 19.861], [2.744, 9.384, 20.058], [9.745, 6.655, 19.864], [7.998, 6.615, 21.819], [8.07, 5.266, 18.219], [5.667, 1.35, 14.458], [6.244, 1.406, 19.855], [4.497, 9.053, 21.867], [6.247, 7.907, 21.445], [9.205, 9.308, 16.375], [2.769, 1.547, 16.907], [9.746, 7.911, 21.443], [5.825, 2.193, 16.733], [3.958, 6.644, 16.931], [6.244, 2.658, 21.438], [7.998, 5.245, 20.346], [4.496, 6.612, 21.823], [4.682, 10.532, 15.672], [3.785, 2.248, 14.432], [2.576, 8.979, 16.888], [8.624, 7.667, 17.867], [7.975, 4.869, 14.514], [7.638, 6.921, 15.445], [3.957, 8.55, 11.962], [0.803, 8.426, 14.353], [5.486, 9.061, 12.589], [3.491, 10.464, 16.947], [6.099, 4.967, 16.335]]}, "run_times": ["melt and quench of 2 cells with the learned potential PET-MAD, 64 runs (153 atoms): 3,004 to 7,152 s each on 4 vCPUs (AMD EPYC).", "r²SCAN relaxation, 128 runs (153 atoms): 80 to 699 s each on 16 vCPUs (AMD EPYC, Intel Xeon).", "HSE06 single point, 4 runs (153 atoms): 375 to 753 s each on 16 vCPUs (AMD EPYC, Intel Xeon)."]}